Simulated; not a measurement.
{"formula": "Cs3Y3PuS8", "space_group": "R-3m", "property": "effective masses", "method": {"name": "r²SCAN+rVV10 without spin–orbit coupling or phonons, as the bare bands' conductivity masses, averaged over each edge's carriers at 300 K", "program": "The DFT code and BoltzTraP2 26.3.1", "known_error": "We have no test on magnets or on bands as narrow as its electrons', whose masses depend strongly on the functional, and whose real carriers often hop as small polarons."}, "notes": ["A carrier's mass is the harmonic mean over directions.", "The distance to the next band is the least at one k-point, among the states within 0.1 eV of the edge.", "The masses are averaged over magnetic domains.", "A density-of-states mass is that of one band with both spins which would hold as many carriers.", "The moments are held in their order, which a real crystal may have lost at 300 K. Another order, even of nearly the same energy, can halve or double a heavy mass.", "Values are capped at 50 mₑ. A heavier mass is only rough, and the interpolation's noise can make it far too light.", "In reality an actinide's 5f bands are much changed by spin–orbit coupling and by correlation, which are left out, so the figures for any edge that is made of them are only a rough guide.", "Coordinates of k are in the reciprocal axes of the conventional cell.", "The remaining notes are on the crystal's structure and ground state.", "A partly filled 5f shell has several states in r²SCAN, and a calculation can end in one that is up to 0.1 eV per atom above the lowest, with another gap and another ranking of the magnetic orders.", "r²SCAN puts the filled 5f levels of plutonium too high and the empty ones too low, so the real gap may be much wider than r²SCAN's.", "r²SCAN+rVV10 can choose the wrong magnetic order, or give one to a crystal that really has none."], "caution": "Some of these results are doubtful; see the notes after them.", "values": {"electron_mass_mₑ": 10, "electron_masses_by_direction_mₑ": {"in the ab plane": 7.1, "along c": "over 50"}, "electron_density_of_states_mass_mₑ": 6.2, "effective_density_of_conduction_states_at_300_K_per_cm3": 3.9e+20, "conduction_bottom_at": "zone-boundary point k = (0, 0.5, 1)", "distance_to_the_next_conduction_band_of_its_spin_eV": 0.09, "distance_to_the_conduction_bottom_of_the_other_spin_eV": 1.14, "hole_mass_mₑ": 2.1, "hole_masses_by_direction_mₑ": {"in the ab plane": 1.5, "along c": 10}, "hole_density_of_states_mass_mₑ": 2.0, "effective_density_of_valence_states_at_300_K_per_cm3": 7.2e+19, "valence_top_at": "Γ", "distance_to_the_next_valence_band_of_its_spin_eV": 0.0, "distance_to_the_valence_top_of_the_other_spin_eV": 0.45}, "structure": {"cell": {"a": 8.047, "c": 24.391}, "sites": [["Cs", "9d", 0.5, 0, 0.5], ["Y", "9e", 0.5, 0, 0], ["Pu", "3a", 0, 0, 0], ["S", "6c", 0, 0, 0.273], ["S", "18h", 0.164, 0.836, 0.0595]], "relaxed_in": "r²SCAN+rVV10", "starting_structure": "a calculated one from the Alexandria database"}, "ground_state": {"method": "r²SCAN+rVV10", "program": "dft", "energy_above_hull_meV_per_atom": 8, "magnetic_order": "ferromagnetic", "kind_of_order_is_decided_in_this_method": false}, "notes_on_the_results": {"notes": ["Electrons, whose edge lies at the zone-boundary point k = (0, 0.5, 1): 7.07 mₑ in the ab plane and 170 along c, with a harmonic mean of 10.4. Their density-of-states mass, that of one band with both spins which would hold as many carriers as all their valleys do, is 6.25 mₑ. At the edge's own wavevector, the next band of its spin lies 0.17 eV higher. Among the states within 0.1 eV of the edge, that vertical distance falls to about 0.09 eV. The other spin's edge lies about 1.14 eV higher.", "The gap of these bands, 0.84 eV, is well under HSE06's, 1.99, so their edges may be other states than the real ones, or have other shapes.", "The remaining notes are on the crystal's structure and ground state.", "The ground state's moments on plutonium are the spins alone, without the orbital moments that spin–orbit coupling brings. The real moments on plutonium, and their order, may be quite different, or they may vanish.", "The magnetic order is undecided, since the lowest states are too close to rank with confidence.", "The gap depends on the order: in r²SCAN+rVV10 and on the same k-points, another state, with opposed spins and no net moment, has a gap that is 0.13 eV wider."]}, "run_times": {"this_property": ["r²SCAN+rVV10 single point with band energies, 5 runs (15 atoms, 84 k-points, spin-polarised): from 76 s (bands at 265 k-points) to 3.8 min (bands at 320 k-points) on 16 vCPUs, summing to 11 min.", "BoltzTraP2, band interpolation and Boltzmann transport (15 atoms, 9 bands, 547 irreducible k-points): 7 s on 4 vCPUs (AMD EPYC).", "Together these used 2.8 vCPU-hours."]}}